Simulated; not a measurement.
{"what": "the Hf 4f XPS line, atom by atom", "series": ["the Hf 4f line in this stack, by the atom's bonds and depth, with typical atoms of the commonest and the most unlike bondings"], "stack": "amorphous HfO₂ between Ti₃AlC(001) electrodes", "model": "The clean cell has 285 atoms and an area of 139 Å², with sides of 11.8 and 11.8 Å. It repeats the electrode and the oxide with no vacuum, so it's a shorted capacitor with two interfaces, whose outer planes of metal are 18.5 Å apart. The electrode is 5 atomic planes of cubic antiperovskite Ti₃AlC(001), ending in its planes of Ti and Al, as a stand-in for TiAlC. It has r²SCAN's lattice. The oxide has its exact formula, with no further oxygen for the electrode. So thin a glass lies partly in layers along the electrodes. The learned potential PET-MAD melted the oxide and cooled it over 19 ps to its bulk's density, with springs that kept the electrode whole and the layers from mixing. r²SCAN took the lowest of 3 such stacks, tried 14 local disturbances on it (none of the last round lowered it by over 0.06 eV), and relaxed its atoms and period. It is one model, and a real interface has many structures. A barrier comes from a straight line through the oxide's inner potentials, extended towards the metal, though in a glass they can bend. ", "method": "XPS binding energies by ΔSCF in VASP 6.6.1, with plane waves to 420 eV and PAW potentials, in the meta-GGA r²SCAN, the meta-GGA LAK and the GGA PBEsol, each self-consistent. A binding energy is the total energy with one core electron taken from one atom, less the ground state's, with the atoms held. The valence electrons relax about the hole. The hole is spherical and has no spin, and the other core electrons are frozen, so there are no multiplets, spin–orbit splittings, satellites or widths. The structures were relaxed beforehand in our DFT code's r²SCAN. The runs have the one k-point (¼, ¼, 0), 0.2 eV of Gaussian smearing and no spin. The electron goes to the Fermi level, so the cell stays neutral. The hole's periodic images are removed by this study's own model of a Gaussian charge between grounded plates, with the oxide's calculated optical permittivity. The metal's electrons screen the hole, partly on its own atom, whose gain is counted in the bands within about 1 eV of the Fermi level. Holes are made only in the metal and within about 5.5 Å of it, since in so small a cell a further one and its images can pull the oxide's conduction band down to the Fermi level. The PAW files are Al_GW, C, Hf_sv_GW, O and Ti_sv. Where mixing didn't settle, a run went on by direct minimisation, and any error from FEXCP is that first try's.", "known_errors": "Against measurements, this study's HSE06 values (r²SCAN's at metals) were off on average by 0.32 eV (28.4%) in 55 shifts of atoms at interfaces or defects (with the right sign in 50 of the 51 of 0.3 eV or more), 0.33 eV (12.1%) in 16 shifts between layers (with the right sign in 16 of the 16 of 0.3 eV or more) and 0.42 eV (42% of a typical shift of 1 eV) in 38 lines counted from another element's or from a metal's Fermi level. Our marks are 25% with nine right signs in ten for each of the first two groups, and 0.5 eV for the third. By those, the first misses. Without GeO₂'s values, whose miss led us to change Ge's PAW file, the first group was 0.29 eV (26.6%) off, and the first misses. 49 more measured values have no calculated one. A measured peak's assignment to a bonding is itself often inferred, and some were measured on another shell, as Ga's and Ge's 3d. As a test of the frozen core, HSE06's shifts between gas molecules were set against all-electron ΔSCF in PySCF: Hf 4f was, on average over 3 shifts, 0.29 eV (21%) too large. The oxide's binding energies include this model's interface dipole, and are probably too high: against 18 measurements, such stacks' barriers for electrons in our DFT code's HSE06 were 0.8 eV off on average (25%) with oxidised interfaces and 1.3 eV (42%) with stoichiometric ones, mostly too low. In r²SCAN, in two stacks on Ru, a 4 × 4 mesh of k-points lowered the metal's line by 0.12 to 0.13 eV, which can be most of a metal atom's shift, and six of the oxide's by up to 0.06 eV (6% of a shift of 1 eV). In four stacks, twice the area moved eight of the oxide's lines by −0.07 to +0.12 eV. It raised most those whose hole draws part of an electron into the oxide, as happens where the barrier is low. ", "notes": ["No value is given where the hole and its periodic images pull an empty level of the oxide down to the Fermi level, and so draw electrons from the metal, which sudden photoemission need not do. That is so in r²SCAN, LAK and PBEsol for Hf241, Hf200, Hf118, Hf120 and Hf275.", "A hole within 3.5 Å of the metal can take much of an electron from it. Its value is then that of this well-screened state, which lies up to about 1 eV under the poorly screened one, may hold only part of the line's intensity, and doesn't count in a mean line. That is so in r²SCAN, LAK and PBEsol for Hf143, Hf142, Hf170, Hf273, Hf138 and Hf121.", "With spin, our DFT code's r²SCAN gives some of the clean stack's atoms moments of up to 0.6 μB, which these runs lack."], "conventions": "A shift is positive where the binding energy is higher, and counts from a layer's mean line in the clean stack: Hf 4f from that of the amorphous HfO₂. A mean line is that of the layer's regular inner atoms, with their mean initial state and the mean screening of up to three of them. In the oxide they are those 3 to 5.5 Å from the metal, which screens them more than it would a thick film, and so unevenly that this zero is uncertain by a few tenths of an eV. A shift's initial-state part is that of the core's Kohn–Sham level in the ground state, and its final-state part is the rest, which comes from how the hole is screened. Each binding energy is calculated as a difference from the same line in a gas. A shift uses no measured value. Bader charges are our DFT code's, in r²SCAN, without the hole. Atoms keep their numbers in the clean stack. A depth counts from the plane that divides two layers, which an interface's own atoms can lie on either side of.", "mean_lines": [{"line": "Hf 4f", "layer": "amorphous HfO₂", "inner_atoms": 19, "of_which_a_hole_counts_in_the_mean": 0, "shift_eV": "the zero", "standard_deviation_of_their_initial_state_shifts_in_PBEsol_eV": 0.31}], "atoms_with_a_hole": [{"atom": "Hf142", "place": "1.8 Å into the amorphous HfO₂ from the electrode's outer plane at interface 1", "bonds_angstrom": {"O269": 2.047, "O221": 2.048, "O215": 2.173, "O181": 2.198, "O223": 2.318, "Al87": 2.763, "Ti95": 2.84}, "bader_charge": 1.78, "Hf 4f binding energy from the Fermi level, less that of gaseous HfF₄ from the vacuum, eV": {"r²SCAN": -10.1, "LAK": -9.97, "PBEsol": -9.92}, "its_gain_of_electrons_with_the_hole_in_r²SCAN": 0.63}, {"atom": "Hf170", "place": "2.6 Å into the amorphous HfO₂ from the electrode's outer plane at interface 1", "bonds_angstrom": {"O269": 2.008, "O145": 2.089, "O201": 2.09, "O179": 2.18, "O117": 2.266, "Al87": 3.017}, "bader_charge": 2.38, "Hf 4f binding energy from the Fermi level, less that of gaseous HfF₄ from the vacuum, eV": {"r²SCAN": -8.75, "LAK": -8.6, "PBEsol": -8.69}, "its_gain_of_electrons_with_the_hole_in_r²SCAN": 0.67}, {"atom": "Hf118", "place": "5.3 Å into the amorphous HfO₂ from the electrode's outer plane at interface 1", "bonds_angstrom": {"O270": 2.028, "O109": 2.05, "O195": 2.135, "O213": 2.147, "O267": 2.223, "O177": 2.235, "O114": 2.329, "O190": 2.73}, "bader_charge": 2.69}, {"atom": "Hf120", "place": "5.4 Å into the amorphous HfO₂ from the electrode's outer plane at interface 2", "bonds_angstrom": {"O277": 1.96, "O162": 1.972, "O253": 2.041, "O124": 2.097, "O178": 2.151}, "bader_charge": 2.63}, {"atom": "Hf275", "place": "5.1 Å into the amorphous HfO₂ from the electrode's outer plane at interface 2", "bonds_angstrom": {"O129": 2.071, "O115": 2.096, "O172": 2.158, "O146": 2.208, "O272": 2.259, "O100": 2.326, "O124": 2.471, "O101": 2.477}, "bader_charge": 2.71}, {"atom": "Hf241", "place": "4.8 Å into the amorphous HfO₂ from the electrode's outer plane at interface 2", "bonds_angstrom": {"O238": 2.032, "O119": 2.131, "O174": 2.14, "O147": 2.223, "O167": 2.224, "O146": 2.301, "O103": 2.324}, "bader_charge": 2.71}, {"atom": "Hf200", "place": "4.7 Å into the amorphous HfO₂ from the electrode's outer plane at interface 2", "bonds_angstrom": {"O173": 2.004, "O101": 2.014, "O132": 2.023, "O160": 2.026, "O234": 2.138, "O129": 2.358}, "bader_charge": 2.67}, {"atom": "Hf143", "place": "3.1 Å into the amorphous HfO₂ from the electrode's outer plane at interface 2", "bonds_angstrom": {"O180": 1.947, "O205": 2.016, "O151": 2.163, "O160": 2.178, "O162": 2.202, "O178": 2.258}, "bader_charge": 2.66, "Hf 4f binding energy from the Fermi level, less that of gaseous HfF₄ from the vacuum, eV": {"r²SCAN": -8.16, "LAK": -8.02, "PBEsol": -8.2}, "its_gain_of_electrons_with_the_hole_in_r²SCAN": 0.62}, {"atom": "Hf273", "place": "2.4 Å into the amorphous HfO₂ from the electrode's outer plane at interface 2", "bonds_angstrom": {"O134": 1.987, "O255": 2.029, "O166": 2.049, "O194": 2.062, "O157": 2.191, "Al5": 3.219}, "bader_charge": 2.53, "Hf 4f binding energy from the Fermi level, less that of gaseous HfF₄ from the vacuum, eV": {"r²SCAN": -8.93, "LAK": -8.79, "PBEsol": -8.89}, "its_gain_of_electrons_with_the_hole_in_r²SCAN": 0.43}, {"atom": "Hf138", "place": "2.4 Å into the amorphous HfO₂ from the electrode's outer plane at interface 2", "bonds_angstrom": {"O238": 2.054, "O192": 2.128, "O203": 2.137, "O262": 2.15, "O227": 2.192, "O175": 2.761, "Al14": 2.974}, "bader_charge": 2.22, "Hf 4f binding energy from the Fermi level, less that of gaseous HfF₄ from the vacuum, eV": {"r²SCAN": -9.23, "LAK": -9.07, "PBEsol": -9.11}, "its_gain_of_electrons_with_the_hole_in_r²SCAN": 0.8}, {"atom": "Hf121", "place": "2.1 Å into the amorphous HfO₂ from the electrode's outer plane at interface 2", "bonds_angstrom": {"O217": 2.054, "O266": 2.132, "O115": 2.219, "O119": 2.238, "O234": 2.26, "Al11": 3.07, "Ti12": 3.164}, "bader_charge": 1.89, "Hf 4f binding energy from the Fermi level, less that of gaseous HfF₄ from the vacuum, eV": {"r²SCAN": -9.79, "LAK": -9.66, "PBEsol": -9.64}, "its_gain_of_electrons_with_the_hole_in_r²SCAN": 0.81}], "PBEsol's initial-state shifts of all the Hf atoms, with no hole": [{"layer": "amorphous HfO₂", "bonded_to": "four O and one Al", "atoms": 1, "mean_eV": -0.15}, {"layer": "amorphous HfO₂", "bonded_to": "five O and one Al", "atoms": 5, "mean_eV": -0.37, "range_eV": [-0.81, 0.18]}, {"layer": "amorphous HfO₂", "bonded_to": "six O and one Al", "atoms": 1, "mean_eV": -0.4}, {"layer": "amorphous HfO₂", "bonded_to": "five O, one Al and one Ti", "atoms": 3, "mean_eV": -0.97, "range_eV": [-1.25, -0.72]}, {"layer": "amorphous HfO₂", "bonded_to": "five O", "atoms": 3, "mean_eV": -0.02, "range_eV": [-0.14, 0.14]}, {"layer": "amorphous HfO₂", "bonded_to": "six O", "atoms": 13, "mean_eV": -0.12, "range_eV": [-0.54, 0.14]}, {"layer": "amorphous HfO₂", "bonded_to": "seven O", "atoms": 29, "mean_eV": 0.0, "range_eV": [-0.6, 0.66]}, {"layer": "amorphous HfO₂", "bonded_to": "eight O", "atoms": 8, "mean_eV": 0.15, "range_eV": [-0.17, 0.62]}], "median minutes for one hole on 32 CPUs, with each functional starting from the last one's orbitals": {"PBEsol": 51.8, "r²SCAN": 14.5, "LAK": 15.4}, "run_times": ["single points of the ground state in VASP, in PBEsol, then r²SCAN, then LAK (285 atoms): 4,732 s on 32 vCPUs (AMD EPYC).", "single points with a core hole in VASP, in PBEsol, then r²SCAN, then LAK, 11 runs (285 atoms): 2,564 to 8,550 s each on 32 vCPUs (AMD EPYC, Intel Xeon)."]}